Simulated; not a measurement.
{"material": "amorphous SiO₂/largely crystalline HfO₂ with an oxide layer of 75% Sc and 25% Be", "family": "dipole layers between amorphous silica and largely crystalline hafnia", "design": {"dopant": "Be", "codopant": "Sc", "share": 75}, "added_cations_1e14_per_cm2": {"Be": 1.81, "Sc": 5.44}, "method": "Learned potentials made this structure. NEP89 quenched the two films, and PET-MAD relaxed them, and then, with every mass set to 25 u, melted the middle of the stack at 5000 K, held it at 3200 K for 4.5 ps, cooled it to 1400 K in 9 ps and then to 100 K, and relaxed it. r²SCAN at 500 eV (PAW, Γ point, dipole correction) then relaxed it for up to 12 steps, towards 0.12 eV/Å. Atoms tagged 0 stayed where the potentials put them, and those tagged 2 moved as one body. The undoped stacks' and crystalline oxides' values were calculated beforehand in the DFT code, with the same PAW files. A threshold shift is the vacuum step of a blank, which is the same stack with a layer of HfO₂, less this stack's.", "check_against_measurements": "This method missed its check: for six elements, differences between mean shifts were 0.32 V off, where 0.25 was allowed and predicting no change gives 0.44. That supports a large change's direction, and not its size. The other quantities are unchecked. No measured shift was compared for Be. Measured with Sc alone, in other stacks: −0.05 V for a whole film of its oxide, with fixed charge taken out (Adachi et al., ECS Transactions 11(4), 157, 2007).", "limits": "There is no silicon channel, gate metal or fixed charge, and the layer was put at the interface by hand. The potentials have no explicit long-range electrostatics. PET-MAD's energies favour large dipoles more than r²SCAN's do, so it probably exaggerates differences between layers. The slab's free faces can set its gap. The melt's height is fixed by an assumed volume for each oxide, which the added thickness mostly repeats.", "note": "This is one small glass. Its step scatters from glass to glass by 0.6 to 1.2 V, depending on the layer, so only the mean of many is a prediction. A state's shares are as the DFT code divides it among the atoms, and another division would give other shares.", "zero_of_the_shifts": "The blank only adds HfO₂ to HfO₂, which should shift nothing, yet its vacuum step lies 0.26 ± 0.05 V from that of the stack with no layer, for an unknown cause. So the zero of these shifts is unsure by about that much, and those from the blank were mostly more negative than the measured ones. This layer's mean shift is negative from the blank and positive from the stack with no layer, so the calculation doesn't show which way it moves a threshold.", "threshold_shift_of_all_cells_V": {"mean": -0.103, "standard_error": 0.061, "cells": 128, "mean_from_the_stack_with_no_layer": 0.162}, "r2SCAN": {"vacuum_step_hafnia_less_silica_eV": -1.384, "slab_gap_eV": 4.235, "highest_filled_state_shares": {"O": 0.95, "Si": 0.01, "Hf": 0.01, "Sc": 0.02, "Be": 0.0}, "lowest_empty_state_shares": {"O": 0.39, "Si": 0.0, "Hf": 0.61, "Sc": 0.0, "Be": 0.0}, "threshold_shift_V": -0.26, "largest_force_left_eV_per_angstrom": 0.948, "dopants": {"Be": {"effective_coordination_number": 2.9, "oxygen_bond_angstrom": 1.538, "share_of_its_oxygens_on_Si": 0.67, "share_of_its_oxygens_on_Hf": 0.17}, "Sc": {"effective_coordination_number": 4.43, "oxygen_bond_angstrom": 2.055, "share_of_its_oxygens_on_Si": 0.57, "share_of_its_oxygens_on_Hf": 0.48}}, "Si_O_Si_bridges": 39, "oxygens_on_one_Si": 18, "O_O_bonds": 0}, "structure_from_the_learned_potentials": {"cell_angstrom": [10.5, 10.5, 29.0], "elements": "O O O O O O Si Si Si O O O Si O Si Si Si Si O O O O O Si O O O Si O O Si O O O Si O O O Si O O Si O O O O O Si Si O Si O O O O O Si O O Si O Si O Si Si Si O O Si O O O O Hf Hf O Hf Hf O O Hf O O O Hf O O O O O O O Hf O Hf O O O O O Hf Hf O O O Hf Hf Hf O Hf O Hf O O O Hf O Hf O O O O O Hf O O O O O Hf O O Hf O Hf O O O Hf O O Hf Hf O Sc O O Sc O O Be O O O Sc O O Be O O Sc Sc Sc", "tags": "1100110000001101000110000111010110110110110000010000101110000101010101111222211212222121212221212122212221121111211212122121111222121111111122121111111111111111111", "positions_angstrom": [[1.958, 5.412, 16.03], [3.392, 5.577, 11.186], [2.245, 6.961, 6.268], [9.739, 0.756, 5.481], [6.877, 1.225, 14.917], [7.264, 10.253, 10.395], [4.377, 3.445, 7.049], [8.325, 4.834, 6.83], [2.793, 5.748, 7.196], [3.972, 4.904, 6.417], [1.731, 2.239, 9.119], [9.006, 8.667, 5.809], [2.34, 9.153, 14.227], [2.356, 10.251, 15.419], [6.05, 4.673, 9.057], [7.949, 9.592, 11.721], [5.438, 9.182, 6.886], [8.047, 7.608, 6.606], [8.058, 1.578, 7.252], [0.694, 1.361, 11.344], [3.647, 8.068, 10.508], [2.16, 9.079, 8.018], [0.265, 2.458, 7.058], [9.608, 6.411, 8.84], [4.755, 3.789, 8.61], [7.154, 4.113, 10.116], [5.182, 8.114, 12.528], [7.244, 10.196, 14.708], [3.973, 8.956, 6.21], [9.673, 3.252, 10.378], [6.451, 1.424, 7.13], [7.212, 9.943, 13.106], [1.985, 4.875, 13.44], [10.213, 9.863, 7.688], [1.927, 5.272, 11.885], [1.486, 3.95, 11.091], [1.187, 9.284, 5.611], [5.517, 6.056, 9.881], [0.019, 3.115, 16.058], [9.506, 5.06, 7.942], [9.223, 5.885, 10.304], [2.423, 4.344, 14.889], [5.422, 9.258, 8.529], [1.712, 4.614, 7.668], [3.032, 2.526, 6.936], [6.487, 8.022, 6.479], [5.645, 2.652, 6.418], [3.894, 6.567, 10.016], [9.346, 2.083, 6.392], [3.34, 6.514, 8.509], [2.411, 8.58, 6.483], [6.914, 4.845, 7.676], [3.267, 7.892, 14.676], [8.411, 7.38, 8.215], [9.508, 9.916, 11.98], [0.579, 9.391, 10.157], [0.766, 2.661, 10.475], [0.404, 7.352, 8.612], [8.251, 6.157, 5.893], [1.647, 2.975, 7.69], [6.047, 0.08, 6.326], [4.119, 9.068, 11.704], [5.942, 1.275, 8.663], [8.633, 4.417, 10.82], [10.173, 9.781, 6.067], [5.829, 10.423, 9.623], [8.738, 3.546, 5.908], [4.753, 10.332, 10.852], [0.667, 8.96, 8.632], [0.792, 8.661, 14.026], [1.01, 6.562, 11.719], [4.0, 1.476, 17.676], [9.384, 4.042, 15.383], [2.1, 4.45, 21.986], [9.098, 4.444, 21.992], [0.349, 0.309, 21.695], [0.354, 7.034, 23.088], [7.4, 8.393, 19.425], [5.606, 9.543, 19.868], [7.352, 5.559, 21.708], [5.191, 7.63, 14.707], [7.352, 0.31, 21.702], [5.603, 5.89, 23.519], [0.333, 3.03, 21.504], [3.85, 1.781, 23.088], [0.272, 3.774, 17.624], [2.099, 0.641, 23.505], [7.144, 1.771, 17.6], [5.597, 3.078, 23.472], [2.058, 9.001, 19.67], [2.109, 8.334, 23.451], [3.868, 8.283, 21.499], [0.345, 1.782, 23.087], [5.242, 6.106, 16.155], [3.858, 7.036, 23.087], [1.448, 3.026, 15.316], [9.104, 8.331, 23.465], [8.808, 6.991, 19.251], [2.104, 5.894, 23.511], [2.092, 3.08, 23.454], [5.604, 9.695, 21.983], [0.194, 8.218, 19.297], [9.1, 0.636, 23.512], [3.853, 0.31, 21.693], [5.608, 8.332, 23.462], [7.408, 2.943, 19.359], [5.656, 0.37, 18.14], [5.603, 4.445, 21.995], [4.094, 9.433, 17.766], [3.865, 2.708, 19.396], [3.891, 4.094, 17.866], [5.414, 5.439, 18.089], [5.595, 0.635, 23.51], [9.078, 1.658, 19.251], [8.879, 6.517, 16.393], [7.348, 1.782, 23.094], [5.669, 1.679, 19.664], [9.099, 9.695, 21.985], [2.265, 1.59, 19.777], [9.107, 5.888, 23.516], [3.858, 3.031, 21.506], [7.996, 7.972, 11.504], [3.856, 5.558, 21.703], [9.233, 0.309, 17.608], [7.334, 4.498, 17.9], [5.599, 4.241, 19.843], [0.67, 0.95, 17.988], [9.091, 3.079, 23.47], [7.346, 3.028, 21.509], [2.102, 9.7, 21.979], [9.178, 9.492, 19.868], [0.35, 5.556, 21.702], [3.966, 8.274, 19.346], [2.006, 4.118, 19.758], [0.508, 2.472, 19.423], [9.104, 4.191, 19.82], [0.592, 6.393, 18.501], [7.396, 9.702, 17.939], [2.135, 5.202, 17.97], [3.484, 6.542, 18.536], [0.348, 8.281, 21.502], [7.356, 7.036, 23.094], [9.211, 5.462, 18.043], [7.358, 8.28, 21.504], [6.706, 6.584, 11.876], [8.645, 9.806, 15.505], [6.711, 4.219, 15.103], [7.627, 2.704, 15.842], [6.498, 6.413, 13.785], [6.076, 9.236, 15.352], [5.284, 4.718, 15.238], [8.174, 4.87, 12.318], [3.983, 4.066, 14.88], [5.865, 7.12, 19.068], [10.249, 7.886, 12.35], [9.237, 7.15, 13.864], [10.335, 9.008, 17.468], [0.154, 0.002, 11.104], [2.967, 9.583, 12.736], [9.584, 1.782, 16.207], [2.483, 0.215, 17.298], [8.247, 5.481, 14.438], [9.809, 8.157, 15.5]]}, "structure_after_r2SCAN": {"cell_angstrom": [10.5, 10.5, 29.0], "elements": "O O O O O O Si Si Si O O O Si O Si Si Si Si O O O O O Si O O O Si O O Si O O O Si O O O Si O O Si O O O O O Si Si O Si O O O O O Si O O Si O Si O Si Si Si O O Si O O O O Hf Hf O Hf Hf O O Hf O O O Hf O O O O O O O Hf O Hf O O O O O Hf Hf O O O Hf Hf Hf O Hf O Hf O O O Hf O Hf O O O O O Hf O O O O O Hf O O Hf O Hf O O O Hf O O Hf Hf O Sc O O Sc O O Be O O O Sc O O Be O O Sc Sc Sc", "tags": "1100110000001101000110000111010110110110110000010000101110000101010101111222211212222121212221212122212221121111211212122121111222121111111122121111111111111111111", "positions_angstrom": [[2.443, 5.104, 15.698], [3.438, 5.496, 11.064], [2.245, 6.961, 6.268], [9.739, 0.756, 5.481], [6.666, 0.56, 15.347], [7.352, 10.322, 10.314], [4.377, 3.445, 7.049], [8.325, 4.834, 6.83], [2.793, 5.748, 7.196], [3.972, 4.904, 6.417], [1.731, 2.239, 9.119], [9.006, 8.667, 5.809], [2.534, 8.898, 14.114], [2.587, 9.905, 15.348], [6.05, 4.673, 9.057], [8.008, 9.674, 11.661], [5.438, 9.182, 6.886], [8.047, 7.608, 6.606], [8.058, 1.578, 7.252], [0.747, 1.421, 11.366], [3.665, 8.063, 10.459], [2.16, 9.079, 8.018], [0.265, 2.458, 7.058], [9.608, 6.411, 8.84], [4.755, 3.789, 8.61], [7.131, 4.179, 10.19], [5.391, 7.955, 12.292], [7.284, 9.777, 14.616], [3.973, 8.956, 6.21], [9.65, 3.087, 10.036], [6.451, 1.424, 7.13], [7.174, 10.008, 13.015], [1.948, 4.909, 13.214], [10.213, 9.863, 7.688], [1.918, 5.311, 11.671], [1.304, 4.056, 10.89], [1.187, 9.284, 5.611], [5.562, 6.098, 9.792], [0.395, 2.827, 15.686], [9.506, 5.06, 7.942], [9.114, 5.826, 10.283], [2.687, 4.141, 14.429], [5.422, 9.258, 8.529], [1.712, 4.614, 7.668], [3.032, 2.526, 6.936], [6.487, 8.022, 6.479], [5.645, 2.652, 6.418], [3.935, 6.57, 9.983], [9.346, 2.083, 6.392], [3.34, 6.514, 8.509], [2.411, 8.58, 6.483], [6.914, 4.845, 7.676], [3.432, 7.568, 14.404], [8.411, 7.38, 8.215], [9.534, 10.049, 11.993], [0.543, 9.398, 10.167], [0.74, 2.647, 10.388], [0.404, 7.352, 8.612], [8.251, 6.157, 5.893], [1.647, 2.975, 7.69], [6.047, 0.08, 6.326], [4.284, 8.994, 11.636], [5.942, 1.275, 8.663], [8.733, 4.227, 10.719], [10.173, 9.781, 6.067], [5.888, 10.425, 9.596], [8.738, 3.546, 5.908], [4.866, 10.303, 10.848], [0.667, 8.96, 8.632], [0.975, 8.491, 13.78], [1.106, 6.648, 11.399], [4.395, 1.187, 17.263], [9.679, 3.84, 15.295], [2.594, 4.21, 21.536], [9.591, 4.204, 21.542], [0.842, 0.069, 21.245], [0.847, 6.794, 22.638], [7.862, 8.138, 18.977], [6.098, 9.297, 19.424], [7.845, 5.319, 21.258], [5.324, 7.108, 14.318], [7.845, 0.07, 21.251], [6.096, 5.65, 23.069], [0.826, 2.791, 21.054], [4.343, 1.541, 22.637], [0.776, 3.422, 17.232], [2.592, 0.401, 23.054], [7.871, 1.533, 17.267], [6.09, 2.838, 23.022], [2.541, 8.766, 19.07], [2.602, 8.094, 23.001], [4.361, 8.043, 21.049], [0.838, 1.542, 22.636], [5.598, 5.596, 15.696], [4.352, 6.796, 22.637], [1.734, 2.816, 14.801], [9.598, 8.091, 23.014], [9.274, 6.73, 18.762], [2.598, 5.654, 23.06], [2.585, 2.84, 23.004], [6.097, 9.456, 21.533], [0.628, 7.932, 18.801], [9.594, 0.396, 23.062], [4.346, 0.07, 21.243], [6.102, 8.092, 23.012], [7.905, 2.716, 18.953], [6.139, 0.152, 17.476], [6.096, 4.205, 21.545], [4.646, 9.15, 17.306], [4.373, 2.404, 18.953], [4.368, 3.779, 17.431], [5.878, 5.138, 17.656], [6.088, 0.396, 23.06], [9.579, 1.416, 19.018], [9.086, 6.307, 16.017], [7.841, 1.542, 22.644], [6.186, 1.433, 19.09], [9.593, 9.455, 21.535], [2.761, 1.26, 19.325], [9.6, 5.648, 23.066], [4.351, 2.791, 21.056], [8.149, 8.075, 11.354], [4.349, 5.318, 21.252], [9.641, 0.104, 17.336], [7.762, 4.216, 17.462], [6.073, 3.987, 19.421], [1.055, 0.661, 17.66], [9.584, 2.839, 23.02], [7.839, 2.789, 21.059], [2.595, 9.46, 21.529], [9.648, 9.248, 19.414], [0.843, 5.316, 21.252], [4.504, 8.017, 18.88], [2.498, 3.82, 19.358], [0.996, 2.195, 19.029], [9.578, 3.991, 19.361], [1.035, 6.111, 18.002], [7.854, 9.427, 17.493], [2.617, 4.92, 17.61], [3.973, 6.238, 18.169], [0.841, 8.041, 21.052], [7.849, 6.796, 22.644], [9.656, 5.163, 17.539], [7.851, 8.04, 21.054], [6.967, 6.547, 11.511], [8.834, 9.594, 15.079], [6.993, 3.66, 14.671], [7.996, 2.238, 15.414], [6.649, 5.933, 13.296], [6.393, 8.51, 15.046], [5.582, 4.261, 14.707], [8.67, 4.371, 12.28], [4.233, 3.873, 14.136], [6.351, 6.873, 18.536], [10.347, 7.936, 12.1], [9.376, 6.919, 13.498], [10.672, 8.733, 17.037], [0.176, 0.074, 11.102], [3.2, 9.499, 12.713], [10.023, 1.449, 15.737], [2.881, -0.138, 17.223], [8.482, 5.202, 14.133], [9.964, 7.947, 15.169]]}, "run_times": ["melt and quench of 2 cells with the learned potential PET-MAD, 64 runs (163 atoms): 2,626 to 5,977 s each on 4 vCPUs (AMD EPYC, Intel Xeon).", "r²SCAN relaxation, 128 runs (163 atoms): 97 to 1,027 s each on 16 vCPUs (AMD EPYC, Intel Xeon).", "HSE06 single point, 4 runs (163 atoms): 608 to 987 s each on 16 vCPUs (AMD EPYC, Intel Xeon)."]}